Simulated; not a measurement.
{"formula": "TlSr2SbO6", "space_group": "P2_1/c", "property": "Bader charges", "method": {"name": "r²SCAN, with Bader's analysis of the density", "program": "our DFT code", "known_error": "In our tests on over 100 crystals, our DFT code's and VASP's mean charges of an element differed by 0.01 e in the median, and by about 0.3 e at most, in perchlorates, where our DFT code's match a calculation with all the electrons."}, "notes": ["A Bader charge is not an oxidation state: in a salt it's usually smaller, and in an alloy it also counts how the atoms share the space.", "Our own script averages the atoms' charges, and gives any maximum of the density on a bond between two like atoms of a non-metal or metalloid to those atoms.", "The values leave out spin–orbit coupling.", "The remaining notes are on the crystal's structure and ground state.", "The gap in r²SCAN is typically 20 to 30% too narrow, by our tests."], "values": {"mean_charges_e": {"Tl": 1.64, "Sr": 1.63, "Sb": 3.02, "O": -1.32}, "mean_basin_volumes_Å3": {"Tl": 15.1, "Sr": 16.3, "Sb": 8.9, "O": 13.9}}, "structure": {"cell": {"a": 5.797, "b": 5.889, "c": 10.044, "beta": 125.16}, "sites": [["Tl", "2a", 0, 0, 0], ["Sr", "4e", 0.2595, 0.0427, 0.7496], ["Sb", "2d", 0.5, 0, 0.5], ["O", "4e", 0.1797, 0.0289, 0.2659], ["O", "4e", 0.2652, 0.6925, 0.0423], ["O", "4e", 0.3599, 0.2246, 0.0485]], "relaxed_in": "r²SCAN", "starting_structure": "a calculated one from the Alexandria database"}, "ground_state": {"method": "r²SCAN", "program": "our DFT code", "energy_above_hull_meV_per_atom": 0, "magnetic_order": "none"}, "run_times": {"this_property": ["Our DFT code, r²SCAN single point with Bader charges (20 atoms, 150 k-points): 13 s on 16 vCPUs (Intel Xeon)."]}}